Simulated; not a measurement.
{"formula": "Sr2Cu2ZnO2S2", "space_group": "I4/mmm", "property": "pair of antisites", "of": {"defect": "Cu and Zn on each other's sites", "charge": 0}, "method": {"name": "r²SCAN supercell, relaxed in a fixed cell", "program": "dft", "known_error": "It wasn't checked against measurement; in our tests larger cells changed it by up to 0.52 eV, and may change it by more where the two atoms aren't neighbours or leave their sites."}, "notes": ["Two nearby atoms of unlike elements, from among Cu, Sr and Zn, were exchanged in a supercell of 81 atoms that repeats every 12.0 Å, and all atoms were relaxed in the fixed cell.", "This functional tends to spread electrons that may really be localised, with a distortion and a deep level, and no starting structure was made to localise a single one.", "Only the neutral defect was calculated, though in a crystal with a gap a charged one may cost less.", "The remaining notes are on the crystal's structure and ground state.", "r²SCAN puts Cu's and Ag's filled d levels too high, so such a compound's gap is typically 0.6 to 1.1 eV too narrow, and can close."], "structure": {"cell": {"a": 3.99, "c": 17.769}, "sites": [["Sr", "4e", 0, 0, 0.4081], ["Cu", "4d", 0, 0.5, 0.25], ["Zn", "2a", 0, 0, 0], ["O", "4c", 0, 0.5, 0], ["S", "4e", 0, 0, 0.1737]], "relaxed_in": "r²SCAN", "starting_structure": "a calculated one from the Materials Project"}, "values": {"energy_to_exchange_two_nearby_atoms_eV": 1.73}, "ground_state": {"method": "r²SCAN", "program": "dft", "energy_above_hull_meV_per_atom": 76, "magnetic_order": "none"}, "notes_on_the_results": {"notes": ["The cheapest pair is Cu–Zn (4.87 Å), whose exchange takes 1.73 eV.", "The mean distance to the atoms that were nearest to each site goes from 2.41 to 2.37 Å with Zn on Cu's site (4 S) and from 2.00 to 2.04 Å with Cu on Zn's site (4 O).", "It has a moment of 0.12 μB. The crystal's gap in r²SCAN is 1.28 eV, and the swap leaves 2.0 electrons in the conduction band or near it. Electrons or holes crowd the band of so small a cell, and an estimate of that, 0.21 eV, has been taken off the energy. Even so, the swap's energy can lie 0.5 eV from a lone one's.", "The final run's finer k-points lowered the swap's energy by 0.12 eV, which is included. A learned potential (PET-OMat) gave DFT its first guess, and found no other low minimum by pushing the atoms around this pair, leaving aside any in which it goes back. Further pairs were relaxed only with that potential, which puts Sr–Zn (3.26 Å) and Cu–Sr (3.45 Å) higher, though it can misrank them."]}, "run_times": {"this_property": ["The learned potential PET-OMat, relaxations of a supercell with an antisite pair (81 atoms, 3 defect positions): 81 s on 16 vCPUs (AMD EPYC).", "r²SCAN relaxation in a fixed cell, 3 runs (81 atoms, 2×2×2 k-mesh): from 22 s (4 steps) to 2.1 min (spin-polarised, 6 steps) on 16 vCPUs, summing to 3.4 min.", "r²SCAN single point, 3 runs (81 atoms, spin-polarised): from 53 s (2×2×2 k-mesh) to 7.3 min (16 k-points) on 16 vCPUs (Intel Xeon), summing to 9.3 min.", "r²SCAN single point, 2 runs (9 atoms): 6 s (72 k-points) and 8 s (144 k-points) on 4 vCPUs (Intel Xeon).", "Together these used 3.8 vCPU-hours.", "Its runs, timed or not, include those on the perfect crystal."]}}